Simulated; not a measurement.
{"formula": "BiMgPtO6", "space_group": "P4_2nm", "property": "plasma frequency and Fermi velocity", "method": {"name": "r²SCAN", "program": "The DFT code and BoltzTraP2 26.3.1", "known_error": "In our tests on 28 metals, its plasma frequencies missed the measured ones by 13% in the median and were mostly too high, most of all in the magnets Fe and FeSn, at 1.7 and 2.6 times the measured."}, "notes": ["BoltzTraP2 interpolated the bands from 148 irreducible k-points. The sums over the Fermi surface are at 300 K, without spin–orbit coupling. The plasma frequency is Drude's, unscreened. All electrons are taken to have one mean free path λ, which isn't calculated. Correlations that make electrons heavier are left out.", "These are the figures of the magnetic order that is given, and can change much with that order.", "The remaining notes are on the crystal's structure and ground state.", "Without a U, r²SCAN can turn an insulating oxide or halide with moments into a metal.", "r²SCAN can give a metal moments that are too large, or that the real one lacks, and can choose the wrong order."], "caution": "Some of these results are doubtful; see the notes after them.", "structure": {"cell": {"a": 4.693, "c": 9.614}, "sites": [["Bi", "2a", 0, 0, 0], ["Mg", "2a", 0, 0, 0.3344], ["Pt", "2a", 0, 0, 0.6675], ["O", "4c", 0.1843, 0.1843, 0.5048], ["O", "4c", 0.1931, 0.1931, 0.8225], ["O", "4c", 0.2071, 0.2071, 0.1719]], "relaxed_in": "r²SCAN", "starting_structure": "a calculated one from the Alexandria database"}, "values": {"plasma_frequency_eV": 0.51, "rms_fermi_velocity_1e5_m_per_s": 0.83, "resistivity_times_mean_free_path_1e-16_ohm_m2": 170, "lowest_plasma_frequency_eV": 0.29, "highest_plasma_frequency_eV": 0.59, "resistivity_times_mean_free_path_along_best_axis_1e-16_ohm_m2": 130, "resistivity_times_mean_free_path_along_worst_axis_1e-16_ohm_m2": 456}, "ground_state": {"method": "r²SCAN", "program": "dft", "energy_above_hull_meV_per_atom": 77, "magnetic_order": "antiferromagnetic"}, "notes_on_the_results": {"notes": ["The plasma frequency is 0.59 eV in the ab plane and 0.29 along c, with a root mean square of 0.51. On their own k-mesh, these sums have 0.17 states per eV and atom at the Fermi level.", "The resistivity times λ is 130 × 10⁻¹⁶ Ω m² in the ab plane and 456 along c, with a harmonic mean of 170.", "In this method it has few carriers, whose number rests on a slight overlap of the bands, so these figures are only rough."]}, "run_times": {"this_property": ["r²SCAN single point with band energies, 5 runs (36 atoms, 256 k-points, spin-polarised): from 54 s (bands at 27 k-points) to 6.1 min (bands at 320 k-points) on 16 vCPUs (AMD EPYC), summing to 17 min.", "BoltzTraP2, band interpolation and Boltzmann transport, 3 runs (36 atoms): from 4 s (16 bands, 148 irreducible k-points) to 5 s (16 bands, 60 irreducible k-points) on 4 vCPUs (AMD EPYC), summing to 14 s.", "Together these used 4.6 vCPU-hours."]}}